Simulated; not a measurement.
{"formula": "ZnIr2S4", "space_group": "Fd-3m", "property": "Mössbauer parameters", "of": {"nucleus": "193Ir"}, "method": {"name": "r²SCAN", "program": "dft", "known_error": "These runs use's own PAW data, which differ from the ground state's."}, "notes": ["Spin–orbit coupling is left out, which can move the gradients at and beside Ir. In our tests it moved some heavy elements' by next to nothing, and Bi's in Bi₂Se₃ by over half.", "The remaining notes are on the crystal's structure and ground state.", "The gap in r²SCAN is typically 20 to 30% too narrow, by our tests."], "values": {"sites": {"Ir": {"isomer_shift_mm_per_s": -0.56, "quadrupole_splitting_mm_per_s": -2.04, "Vzz_1e21_V_per_m2": -13.2, "asymmetry": 0, "Vzz_axis": "along ⟨111⟩"}}}, "structure": {"origin_choice": 2, "cell": {"a": 9.996}, "sites": [["Zn", "8a", 0.125, 0.125, 0.125], ["Ir", "16d", 0.5, 0.5, 0.5], ["S", "32e", 0.2633, 0.2633, 0.2633]], "relaxed_in": "r²SCAN", "starting_structure": "a calculated one from the Open Quantum Materials Database"}, "ground_state": {"method": "r²SCAN", "program": "dft", "energy_above_hull_meV_per_atom": 3, "magnetic_order": "none"}, "notes_on_the_results": {"notes": ["The parameters are for atoms at rest. Velocities are for the γ ray of 73 keV. The splitting has the sign of eQVzz, for the ground level's tabulated quadrupole moment Q of +751 mb (Stone, IAEA, INDC(NDS)-0833, 2021).", "By Löwdin's projections in the DFT code, Ir's d orbitals hold 7.85 electrons, and dxy + dx²−y² − (dxz + dyz)/2 − dz² is −0.03, with z along the axis of Vzz. These counts move charge from anions to cations, so they compare only between sites with like neighbours, and to about 0.03 electron. A positive imbalance makes Vzz more positive, but uneven p orbitals, which aren't counted, often outweigh it.", "The isomer shift is against Ir metal, from the density at the nucleus by a straight line that is fitted to the measured shifts of 7 sites. So few sites make the known error itself unsure, and five of them are complex ions, which we calculated in salts of our own choice."]}, "run_times": {"this_property": ["r²SCAN single point with electric field gradients (14 atoms, 6×6×6 k-mesh): 14 s on 4 vCPUs (Intel Xeon).", "r²SCAN single point (14 atoms, 6×6×6 k-mesh): 9 s on 4 vCPUs (AMD EPYC).", "Together these used 92 vCPU-seconds."]}}